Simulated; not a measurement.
{"material": "amorphous Hf₆₀Y₃₄Nb₆ oxide", "nominal_atomic_percent": {"Hf": 20.98, "Nb": 2.1, "O": 65.03, "Y": 11.89}, "how_its_cells_were_made": "The learned potential PET-MAD-S 1.6 cooled 6 melts of about 100 atoms (starting temperature 4200 to 4500 K) at 93 to 300 K/ps, with its pressure corrected to DFT's, to 45% of their starting temperature, and then to 300 K in a few ps. VASP, in r²SCAN+rVV10 without spin, then relaxed each glass's atoms and volume at 0 K. Springs kept the hot anions from pairing. So fast a quench leaves more disorder than a real glass has, and the composition may really crystallise or unmix.", "cell": "Number 2 of 6. One cell's values scatter about the glass's.", "atoms_in_the_cell": {"Hf": 21, "Nb": 2, "O": 65, "Y": 12}, "structure": {"method": "A learned potential's quench, last relaxed in r²SCAN+rVV10 by our DFT code.", "cubic_cell_side_angstrom": 10.972, "positions_angstrom": {"Hf": [[8.01, 0.28, 5.36], [10.52, 0.69, 3.09], [9.45, 8.36, 4.67], [4.42, 10.8, 10.94], [3.13, 5.71, 10.35], [9.86, 9.47, 10.56], [2.15, 3.43, 1.82], [8.32, 6.72, 1.48], [1.38, 4.09, 7.78], [4.89, 0.7, 3.07], [7.35, 10.97, 8.52], [1.44, 8.76, 8.87], [7.3, 4.46, 9.18], [7.0, 7.81, 6.92], [0.58, 6.69, 2.22], [9.73, 6.31, 7.87], [1.55, 5.5, 5.14], [3.66, 7.3, 7.03], [1.6, 9.66, 1.47], [4.49, 2.97, 9.25], [10.67, 4.35, 10.83]], "Nb": [[4.87, 5.36, 4.66], [7.95, 3.08, 3.67]], "O": [[6.19, 3.08, 10.56], [3.62, 2.37, 2.74], [10.44, 7.89, 9.05], [10.67, 9.37, 5.73], [6.79, 1.28, 3.84], [0.82, 2.81, 0.34], [7.62, 6.49, 8.46], [6.39, 4.2, 4.54], [10.07, 1.15, 5.01], [0.01, 5.39, 6.58], [8.97, 1.84, 2.4], [3.63, 4.03, 0.61], [8.88, 0.48, 7.26], [3.45, 1.54, 10.38], [3.87, 2.19, 7.49], [2.5, 9.86, 10.58], [3.85, 9.0, 5.97], [6.84, 7.49, 2.48], [10.89, 10.38, 9.13], [0.29, 8.26, 0.66], [8.32, 0.07, 10.43], [7.89, 2.45, 5.64], [9.66, 7.56, 2.77], [1.55, 4.91, 3.15], [5.25, 8.01, 8.08], [9.38, 4.06, 4.2], [1.94, 0.16, 5.63], [3.82, 3.94, 5.14], [7.57, 9.08, 8.48], [2.64, 5.45, 6.98], [9.99, 5.49, 1.33], [8.84, 4.43, 7.82], [0.48, 2.24, 8.08], [0.5, 7.07, 4.35], [5.04, 5.1, 9.45], [2.27, 7.95, 2.38], [1.47, 5.51, 0.62], [8.29, 8.36, 0.35], [3.42, 10.61, 1.92], [2.67, 3.98, 9.26], [5.5, 9.13, 0.48], [5.4, 0.11, 9.19], [5.94, 0.7, 1.23], [10.92, 10.87, 0.84], [4.5, 6.7, 0.45], [7.68, 9.18, 5.57], [1.17, 3.48, 5.76], [4.74, 5.76, 2.88], [7.29, 3.83, 2.08], [1.02, 2.02, 2.96], [8.85, 7.06, 6.18], [1.68, 8.07, 7.03], [5.6, 6.52, 6.04], [5.53, 9.76, 3.26], [6.28, 3.17, 8.05], [0.78, 10.06, 3.26], [7.25, 5.79, 0.0], [2.14, 10.55, 8.17], [8.88, 3.56, 10.34], [2.84, 7.31, 9.15], [8.86, 10.19, 3.56], [4.37, 1.03, 4.99], [6.36, 0.38, 6.69], [3.23, 6.7, 4.9], [0.17, 5.16, 9.09]], "Y": [[5.57, 4.72, 1.06], [0.16, 0.18, 6.94], [9.81, 3.26, 6.23], [3.99, 10.91, 6.98], [6.16, 7.58, 10.02], [7.21, 9.78, 1.95], [4.57, 7.97, 2.3], [1.85, 8.97, 4.93], [1.34, 1.05, 9.89], [2.42, 2.05, 4.72], [7.78, 2.0, 0.55], [5.67, 2.54, 6.05]]}}, "density": {"method": "The volume that VASP's r²SCAN+rVV10 gave after the learned potential's quench.", "known_error": "It was 4% from the measured density (root mean square) in 45 oxide glasses and dense films.", "g_per_cm3": 7.59}, "thermal_conductivity": {"method": "Calculated by the harmonic theory of Allen and Feldman, in r²SCAN+rVV10 without spin, by our plane-wave PAW DFT code. That relaxed the cell's atoms again at its volume, to 0.003 eV/Å, and found its force constants by perturbation theory, at 500 eV and Γ. They were interpolated to 4×4×4 wavevectors, with the long-ranged forces of the Born charges. A mode's diffusivity sums its couplings to the others by the heat flux, and we gave that sum's delta function a Gaussian's standard deviation of 1 meV, which is four spacings of the lower half of the modes. The modes have Bose–Einstein statistics, and the structure is frozen at every temperature. Anharmonicity, the long free paths of sound waves, any electrons' heat and a film's interfaces are left out.", "known_error": "It usually reads low, and it failed its check on films. For about 55 bulk oxide glasses at room temperature, it gave a median 0.8 of the measured value, and 0.65 to 1.1 for eight in ten. About a quarter of those were measured as diffusivities, which we multiplied by our own heat capacities. For 19 oxide and nitride films the median was 0.8 too, but that range was 0.5 to 1.6, and it predicted the changes between one laboratory's films no better than assuming none. In–Zn and In–Ga–Zn oxides read 0.45 to 0.75, and no oxide of Hf or Zr could be checked. Other temperatures are nearly unchecked, and the cold values can be much lower still, as Si₃N₄'s was at 100 K.", "at_300_k_w_per_m_k": 0.857, "along_x_y_and_z_at_300_k_w_per_m_k": [0.868, 0.832, 0.87], "by_temperature_w_per_m_k": {"100 K": 0.434, "150 K": 0.598, "200 K": 0.716, "250 K": 0.799, "300 K": 0.857, "400 K": 0.928, "500 K": 0.967, "600 K": 0.99}}, "dielectric_response": {"method": "Perturbation theory in r²SCAN+rVV10 by our DFT code, on a shifted 2×2×2 mesh, with the ions' part from the harmonic modes at Γ. One soft mode can dominate that part in a cell.", "known_error": "These weren't themselves checked against measurements. In 356 oxide cells both constants were a median 2% above those of a method in VASP, whose static constant erred by about 25% against measured oxides. That one was 1.6 to 1.8 times too high for five of nine films with much La or Zr, and only 0.4 to 0.6 of the four highest measured constants, those of Nb₂O₅, SrTa₂O₆, LaLuO₃ and a bismuth borate.", "electronic_dielectric_constant": 4.2, "static_dielectric_constant": 19.0, "mean_born_charges_e": {"Hf": 4.88, "Nb": 5.5, "O": -2.47, "Y": 3.9}}, "notes_on_the_results": {"remarks": ["1 of the 6 melts showed Bragg peaks at first, and ended amorphous only when cooled again, faster."]}, "run_times": ["r²SCAN+rVV10 relaxation, perturbation theory with a field and Allen–Feldman sums in our DFT code (100 atoms): 800 s on 16 vCPUs (AMD EPYC)."]}